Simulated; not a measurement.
{"formula": "Y2O3", "space_group": "Ia-3", "property": "sound speeds, the Debye temperature, and rough estimates of the thermal conductivity", "method": {"name": "Christoffel's equation for sound, starting from the crystal as relaxed in LAK", "program": "VASP 6.6.1", "run_in": "LAK", "by_quantity": ["Debye temperature, longitudinal speed of sound, transverse speed of sound: LAK, from the elastic constants"], "in_general": "The elastic constants, from strained cells in the ground state's own method, give the speeds and the Debye temperature. Cahill's model gives the conductivity of a glass, and Slack's formula a rough one for the crystal, with no scattering calculated and the anharmonicity guessed from Poisson's ratio. In our test on 51 measured crystals, with r²SCAN's elastic constants, Slack's was typically off by a factor of 2.6, either way. The ground state's own program gives the stresses. Our own scripts fit the elastic constants to them, and apply the published formulas."}, "values": {"longitudinal_sound_speed_of_a_polycrystal_in_km/s": 6.9, "shear_sound_speed_of_a_polycrystal_in_km/s": 3.67, "Debye_mean_of_the_sound_speeds_in_km/s": 4.1, "highest_sound_speed_in_any_direction_in_km/s": 7.06, "lowest_sound_speed_in_any_direction_in_km/s": 3.36, "acoustic_impedance_of_a_polycrystal_in_MRayl": 33.8, "Debye_temperature_from_the_elastic_constants_in_K": 491, "least_lattice_thermal_conductivity_at_300_K_by_Cahill's_model_in_W/(m_K)": 1.07, "lattice_thermal_conductivity_at_300_K_by_Slack's_formula_in_W/(m_K)": 3.7}, "structure": {"cell": {"a": 10.699}, "sites": [["Y", "8a", 0, 0, 0], ["Y", "24d", 0.2817, 0, 0.25], ["O", "48e", 0.0983, 0.141, 0.6298]], "relaxed_in": "LAK", "starting_structure": "a measured one from the Crystallography Open Database"}, "notes_on_the_results": {"notes": ["Sound, from the elastic constants by VASP's LAK: in a polycrystal 6.90 km/s lengthwise and 3.67 in shear, from a bulk modulus of 145 GPa, a shear modulus of 66.0 GPa and a density of 4.90 g/cm³. Its acoustic impedance is 33.8 MRayl.", "The three waves' speeds in km/s are 6.69, 3.89 and 3.89 along a. Over all directions they range from 3.36 to 7.06.", "Debye temperature: 491 K, from a mean speed of 4.10 km/s, which is over the single crystal's directions and weights the slowest waves most.", "Cahill's model gives 1.07 W/(m K) at 300 K for the conductivity that its lattice would have as a glass, which is roughly the least that it could have.", "Slack's formula gives 3.7 W/(m K) at 300 K, for 40 atoms in the primitive cell and a Grüneisen parameter of 1.79, which is only guessed from Poisson's ratio, 0.30. No scattering of phonons was calculated."]}, "run_times": {"this_calculation": ["The learned potential PET-OMat, finite-difference Hessian to precondition DFT's relaxation, 3 runs (40 atoms): 13 to 16 s each on 4 vCPUs (Intel Xeon), summing to 44 s.", "VASP, LAK relaxation in a fixed cell for the elastic constants, 2 runs (40 atoms, 32 k-points, 3 steps): 13 to 14 min each on 32 vCPUs.", "VASP, LAK relaxation in a fixed cell for the elastic constants (40 atoms, 32 k-points, 2 steps): 13 min on 16 vCPUs (AMD EPYC).", "Together these used 18 vCPU-hours."]}}